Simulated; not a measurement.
{"reaction": "ZrCl4(OH2) → ZrCl4 + H2O", "what": "Loss of OH2 from aquatetrachlorozirconium as a neutral molecule, in the gas", "ligands": {"OH2": "aqua"}, "about": "Each species is calculated as one uncharged molecule in vacuum, in its lowest form found, whatever its form in a real solid, liquid or vapour. Molecules are chosen to fill series, and some have never been made.", "series": ["Loss of OH2 from MCl4(OH2) as a neutral molecule, in the gas", "Loss of L from ZrCl4L as a neutral molecule, in the gas", "Loss of OH2 from Zr(OH2)Z4 as a neutral molecule, in the gas"], "method": {"program": "The DFT code, in Gaussian basis sets, with all electrons and scalar relativity (X2C).", "structures": "Shapes, conformers and spins were searched with the learned potential OrbMol-v2. The lowest few of each spin were then relaxed in PBE0-D3(BJ), which also gave the harmonic vibrations. That used x2c-TZVPPall on C and H, and the energies' basis on other atoms.", "energies": "Single points on those structures, each with a search for lower electronic states, in x2c-TZVPPall (quadruple zeta from K on) with added diffuse functions, and with no counterpoise correction. Open shells are unrestricted, and so is a singlet where that lowers it. Each species has the spin that is lowest in ωB97M-V, which is the main method. ωB97M(2) is a double hybrid.", "CCSD(T)": "On restricted Hartree–Fock orbitals, in x2c-TZVPPall, plus MP2's change on going to x2c-QZVPPall with added diffuse functions. Hf to Hg instead have cc-pwCVTZ-PP and cc-pwCVQZ-PP, with core potentials. The valence is correlated, with any shells just under it, and the rest is frozen. It isn't extrapolated to a complete basis.", "thermal_terms": "An ideal gas at 1 bar, of rigid rotors with PBE0-D3(BJ)'s unscaled harmonic vibrations. The entropy of modes under about 100 cm⁻¹ is damped by Grimme's formula. Only one conformer counts, so entropies and free energies of floppy molecules are rough. All the methods share these terms, and the spin–orbit shift.", "charges_and_bond_orders": "Intrinsic charges and spin populations come from the DFT code's own form of intrinsic atomic orbitals, and bond orders are Wiberg–Mayer indices in similar orbitals.", "spin_orbit_coupling": "Its shift is that of self-consistent two-component PBE0, in a triple-zeta basis with spin–orbit core potentials on heavy atoms. A light degenerate radical has its first-order lowering instead, and a free F, Cl or Br atom has its hydride's shift plus that lowering (an atom's from the DFT code's built-in PBE atom)."}, "check_against_measurements": "This reaction counts as unchecked, as the check had too few cases like it. On 25 measured binding enthalpies of neutral ligands (mostly CO on transition metals, and amines and ethers on group 13), ωB97M-V is off by a mean of 13 kJ/mol (12%), and misses the marks that were set beforehand.", "check_of_the_search": "Of 139 random reactions that were searched again, with 2.5 times the effort and other random starts, 0 of 263 species and 2 of 32 saddles came out over 4 kJ/mol lower. The largest fall in a barrier was 41 kJ/mol (13%). The reaction enthalpies moved by a mean of 0.1 kJ/mol (0.04%). That leaves out 1 whose repeat hadn't ended.", "products_less_reactants": {"enthalpy_at_298_K_kJ_per_mol": {"ωB97M-V": 63.5, "PBE0-D3(BJ)": 58.1, "r²SCAN-D4": 60.6, "ωB97M(2)": 61.6, "CCSD(T)": 60.0}, "agreement": "The 5 values agree on its sign. They span 5 kJ/mol, or 9% of ωB97M-V's.", "its_parts_kJ_per_mol": {"ωB97M-V electronic energy": 70.2, "spin–orbit shift": 0.0, "PBE0-D3(BJ) zero-point energy": -8.9, "heating to 298 K": 2.3}, "PBE0-D3(BJ)_entropy_at_298_K_J_per_mol_K": 120, "ωB97M-V_Gibbs_energy_at_1_bar_kJ_per_mol": {"298 K": 28, "500 K": 3, "700 K": -20}, "D3(BJ)_dispersion's_part_of_PBE0's_value_kJ_per_mol": 8.1}, "the_broken_bond_in_PBE0-D3(BJ)": {"ligand": "OH2", "distances_Å": {"Zr–O": 2.374}, "bond_order": 0.26, "relaxed_force_constant_N_per_m": 59, "ligand's_intrinsic_charge_e": 0.12, "ligand's_Bader_charge_e": 0.04, "electronic_energy_to_part_the_unrelaxed_fragments_kJ_per_mol": 91, "their_relaxation_afterwards_kJ_per_mol": {"the rest": -25, "the ligand": -1}}, "ceilings_on_the_rate": {"method": "A rough ceiling, as no path was searched: the equilibrium constant, times the rate at which the two products would rejoin if every collision of hard spheres 5 Å across did so, and at most kT/h. A barrier to rejoining, a change of spin or the need to line up makes the real rate lower, perhaps by powers of ten. It's the forward rate alone, in the high-pressure limit, so a small molecule at a reactor's pressure can be far slower, and a surface far faster. The rates aren't checked against measurements, and an error of 10 kJ/mol changes one 8-fold at 300 °C. The methods share their entropies, whose error can be tenfold too, and isn't in the spread.", "200 °C": {"log10_of_the_rate_per_s": {"ωB97M-V": 9.3, "PBE0-D3(BJ)": 9.9, "r²SCAN-D4": 9.6, "ωB97M(2)": 9.5, "CCSD(T)": 9.7}, "spread_across_methods_in_powers_of_ten": 0.6, "in_ωB97M-V": {"set_by": "the products' parting", "ΔH_kJ_per_mol": 62, "log10_of_the_prefactor_of_exp(−ΔH/RT)_per_s": 16.0}}, "300 °C": {"log10_of_the_rate_per_s": {"ωB97M-V": 10.4, "PBE0-D3(BJ)": 10.9, "r²SCAN-D4": 10.7, "ωB97M(2)": 10.6, "CCSD(T)": 10.7}, "spread_across_methods_in_powers_of_ten": 0.5, "in_ωB97M-V": {"set_by": "the products' parting", "ΔH_kJ_per_mol": 60, "log10_of_the_prefactor_of_exp(−ΔH/RT)_per_s": 15.9}}, "400 °C": {"log10_of_the_rate_per_s": {"ωB97M-V": 11.2, "PBE0-D3(BJ)": 11.6, "r²SCAN-D4": 11.4, "ωB97M(2)": 11.4, "CCSD(T)": 11.5}, "spread_across_methods_in_powers_of_ten": 0.4, "in_ωB97M-V": {"set_by": "the products' parting", "ΔH_kJ_per_mol": 59, "log10_of_the_prefactor_of_exp(−ΔH/RT)_per_s": 15.8}}}, "species": [{"species": "ZrCl4(OH2)", "name": "aquatetrachlorozirconium", "formula": "H2Cl4OZr", "spin": "singlet", "starts_relaxed": {"by the learned potential": 40, "by DFT, until clearly higher": 4}, "in_PBE0-D3(BJ)": {"bonds_to_the_centre": [{"ligand": "Cl", "count": 2, "distances_Å": {"Zr–Cl": 2.365}, "bond_order": 0.93, "relaxed_force_constant_N_per_m": 185, "ligand's_intrinsic_charge_e": -0.38}, {"ligand": "Cl", "count": 2, "distances_Å": {"Zr–Cl": 2.329}, "bond_order": 1.06, "relaxed_force_constant_N_per_m": 236, "ligand's_intrinsic_charge_e": -0.32}, {"ligand": "OH2", "count": 1, "distances_Å": {"Zr–O": 2.374}, "bond_order": 0.26, "relaxed_force_constant_N_per_m": 59, "ligand's_intrinsic_charge_e": 0.12}], "angles_degrees": {"Cl–Zr–Cl": [98, 102, 115, 123], "Cl–Zr–O": [78, 87, 172]}, "centre's_charge_e": {"intrinsic": 1.29, "Bader": 2.43}, "dipole_moment_D": 4.37, "highest_filled_level_eV": -9.07, "orbital_gap_eV": 6.61, "zero_point_energy_kJ_per_mol": 78.6, "entropy_at_298_K_J_per_mol_K": 432, "strongest_harmonic_infrared_bands_[cm⁻¹,km/mol]": [[378, 130], [389, 121], [432, 239], [1611, 122], [3910, 112]], "atoms_Å": "Zr 0.000 0.000 0.000; Cl -0.113 1.607 -1.731; Cl -1.925 -0.930 1.012; Cl 0.619 1.424 1.736; Cl 1.836 -1.423 -0.116; O -0.927 -1.266 -1.781; H -1.751 -1.707 -1.553; H -1.072 -0.752 -2.581"}}, {"species": "ZrCl4", "name": "zirconium tetrachloride", "formula": "Cl4Zr", "spin": "singlet", "starts_relaxed": {"by the learned potential": 16, "by DFT, until clearly higher": 3}, "in_PBE0-D3(BJ)": {"bonds_to_the_centre": [{"ligand": "Cl", "count": 4, "distances_Å": {"Zr–Cl": 2.316}, "bond_order": 1.06, "relaxed_force_constant_N_per_m": 249, "ligand's_intrinsic_charge_e": -0.32}], "angles_degrees": {"Cl–Zr–Cl": [109, 110]}, "centre's_charge_e": {"intrinsic": 1.26, "Bader": 2.37}, "dipole_moment_D": 0.0, "highest_filled_level_eV": -9.71, "orbital_gap_eV": 7.02, "zero_point_energy_kJ_per_mol": 13.0, "entropy_at_298_K_J_per_mol_K": 363, "strongest_harmonic_infrared_bands_[cm⁻¹,km/mol]": [[105, 8], [427, 352]], "atoms_Å": "Zr 0.000 0.000 0.000; Cl 0.553 -2.246 0.125; Cl 0.096 0.698 -2.206; Cl 1.498 1.234 1.263; Cl -2.144 0.314 0.816"}}, {"species": "H2O", "name": "water", "formula": "H2O", "smiles": "O", "spin": "singlet"}], "run_times": ["search over shapes, conformers and spins, with the learned potential OrbMol-v2, 3 runs (3 to 8 atoms): 13 to 53 s each on 4 vCPUs (AMD EPYC).", "PBE0-D3(BJ) relaxations and vibrations, in the DFT code, 3 runs (3 to 8 atoms): 7 to 707 s each on 4 vCPUs (AMD EPYC).", "single points in four functionals, with PBE0's charges and bond orders, in the DFT code, 3 runs (3 to 8 atoms): 13 to 125 s each on 4 vCPUs (AMD EPYC).", "PBE0 single points without and with spin–orbit coupling, in the DFT code, 3 runs (3 to 8 atoms): 3 to 21 s each on 4 vCPUs (AMD EPYC).", "CCSD(T) in a triple-zeta basis, and MP2 in a quadruple-zeta one, in the DFT code (8 atoms): 79 s on 16 vCPUs (AMD EPYC).", "CCSD(T) in a triple-zeta basis, and MP2 in a quadruple-zeta one, in the DFT code (5 atoms): 30 s on 8 vCPUs (AMD EPYC).", "CCSD(T) in a triple-zeta basis, and MP2 in a quadruple-zeta one, in the DFT code (3 atoms): 3 s on 4 vCPUs (AMD EPYC).", "PBE0-D3(BJ) single points of the two unrelaxed fragments, in the DFT code (5 atoms): 12 s on 4 vCPUs (AMD EPYC)."]}